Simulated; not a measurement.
{"formula": "Ag2MgGeS4", "space_group": "I-4", "property": "surface energy and band edges", "of": {"face": "(1 0 1)", "terminations": ["S, with Mg at 0.43 Å beneath it as cut", "Ag, with S at 0.76 Å and Ag at 1.27 Å beneath it as cut"]}, "method": {"name": "r²SCAN on a slab", "program": "dft"}, "notes": ["The cut breaks 8.5 Ag–S (2.54 to 2.59 Å) and 2.8 Mg–S (2.44 Å) bonds per nm², for the two new faces together.", "The slab's two sides differ, so its energy and stress are their means, and any pair of numbers is in the order of the terminations.", "The slab is bare and stoichiometric. A learned potential (PET-OMat) chose its cut.", "The remaining notes are on the crystal's structure and ground state.", "r²SCAN puts Cu's and Ag's filled d levels too high, so such a compound's gap is typically 0.6 to 1.1 eV too narrow, and can close."], "caution": "Some of these results are doubtful; see the notes after them.", "structure": {"cell": {"a": 5.754, "c": 10.812}, "sites": [["Ag", "2a", 0, 0, 0], ["Ag", "2c", 0, 0.5, 0.25], ["Mg", "2b", 0, 0, 0.5], ["Ge", "2d", 0, 0.5, 0.75], ["S", "8g", 0.217, 0.2689, 0.6314]], "relaxed_in": "r²SCAN", "starting_structure": "a calculated one, made by putting other elements into a structure from the Materials Project or the Crystallography Open Database and relaxing it with the learned potential PET-OMat", "slab": {"atoms": 32, "thickness_A": 20.3, "surface_cell": {"a": 5.75, "b": 6.77, "gamma": 115.2}}}, "values": {"mean_surface_energy_J_per_m2": null, "ionisation_energy_eV": null, "electron_affinity_eV": null}, "ground_state": {"method": "r²SCAN", "program": "dft", "energy_above_hull_meV_per_atom": 3, "magnetic_order": "none"}, "notes_on_the_results": {"notes": ["As cut, the slab has an electric field inside, from a polar cut or from charge that passes between its sides, and it wasn't relaxed. Another termination of this face needn't have one. Such a field tilts a slab's levels, and makes its energy depend on its thickness. So its figures are unreliable, and none is given as a value."], "on_the_method": {"known_error": "None applies, since it gives no value."}}, "run_times": {"this_property": ["The learned potential PET-OMat, first guess at the structure, which DFT may not use (8 atoms): 8 s on 4 vCPUs (AMD EPYC).", "The learned potential PET-OMat, screening and relaxations of candidate slabs, 4 runs (at most 128 atoms): from 76 s (1 face) to 6.3 min (14 faces) on 16 vCPUs (AMD EPYC), summing to 10 min.", "r²SCAN single point, 23 runs: from 18 s (8 atoms, 1,024 k-points) to 4.7 min (96 atoms, 28 k-points, cell with vacuum) on 16 vCPUs, summing to 29 min.", "r²SCAN single point, 8 runs: from 10 s (8 atoms, 54 k-points) to 29 s (32 atoms, 4 k-points, cell with vacuum) on 4 vCPUs (AMD EPYC), summing to 2.4 min.", "r²SCAN relaxation in a fixed cell, 6 runs (cell with vacuum): from 30 s (32 atoms, 6 k-points, 6 steps) to 1.9 min (80 atoms, 4 k-points, 12 steps) on 16 vCPUs (AMD EPYC), summing to 5.9 min.", "r²SCAN single point with band energies, 3 runs (cell with vacuum): from 54 s (48 atoms, 9 k-points, bands at 20 k-points) to 1.8 min (80 atoms, 6 k-points, bands at 14 k-points) on 16 vCPUs (AMD EPYC), summing to 4.3 min.", "r²SCAN single point with band energies (8 atoms, 4×4×4 k-mesh, bands at 1 k-point): 7 s on 4 vCPUs (AMD EPYC).", "HSE06 single point with band energies (8 atoms, 4×4×4 k-mesh, bands at 1 k-point): 25 s on 16 vCPUs (AMD EPYC).", "HSE06 single point, 2 runs (4 k-points, cell with vacuum): 9.5 min (32 atoms) and 26 min (48 atoms) on 16 vCPUs (AMD EPYC).", "Together these used 23 vCPU-hours.", "These runs were for 7 cuts of its faces together."]}}